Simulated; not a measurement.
{"formula": "NiPS3", "space_group": "C2/m", "property": "surface energy and band edges", "of": {"face": "(0 0 1)", "termination": "3 S, with P at 0.44 Å beneath it as cut"}, "method": {"name": "r²SCAN+rVV10 on a slab, with HSE06 for the band edges that are marked so", "program": "dft", "known_error": "Magnets with a gap are untested, and on ten faces of other crystals ionisation energies were on average 0.8 eV too low in r²SCAN and 0.4 eV off in HSE06, and up to 1.7 and 1.1 too low."}, "notes": ["The slab was started in the crystal's magnetic order, and no other was tried at the face.", "Layers, chains or molecules can stay where the learned potential left them, with forces under the limit, so the outer atoms' moves are unsure.", "The moments are sizes, for each element's outermost atoms, however deep those lie. Each is within a sphere whose radius is about 0.4 of its atom's shortest bond, so a change in that bond at the face changes the value by that alone.", "The cut breaks no bond between nearest neighbours.", "The slab's atoms weren't shaken in DFT, so any distortion that orders the orbitals at the face may have been missed. In our tests with a U on six faces whose ions have a choice of orbitals, shaking lowered two surface energies, by 12 and 23%.", "The slab is bare and stoichiometric. A learned potential (PET-OMat) chose its cut and starting positions, from which r²SCAN+rVV10 relaxed it, with its middle held. A reconstruction may have been missed.", "The remaining notes are on the crystal's structure and ground state.", "Without a U, the gap in r²SCAN+rVV10 of a compound with moments on an open d shell can be several times too narrow.", "r²SCAN+rVV10 can choose the wrong magnetic order, or give one to a crystal that really has none."], "values": {"surface_energy_J_per_m2": 0.16, "cleavage_energy_meV_per_A2": 19.6, "ionisation_energy_eV": 6.19, "electron_affinity_eV": 4.65, "ionisation_energy_hse06_eV": 6.78, "electron_affinity_hse06_eV": 3.84, "gap_at_face_eV": 1.54, "tensile_surface_stress_averaged_over_directions_N_per_m": 0.0, "outer_atoms_move_out_from_slab_middle_A": {"S": 0.01}, "moment_within_spheres_of_topmost_atoms_μB": {"Ni": 1.39}, "their_moment_within_spheres_in_the_crystal_μB": {"Ni": 1.39}}, "measured": ["Measured on NiPS3 (C2/m): ionisation energy 6.2 eV (UV photoelectron spectroscopy)."], "structure": {"cell": {"a": 5.806, "b": 10.053, "c": 6.628, "beta": 106.88}, "sites": [["Ni", "4g", 0, 0.1666, 0], ["P", "4i", 0.4424, 0, 0.8295], ["S", "4i", 0.2384, 0, 0.241], ["S", "8j", 0.2516, 0.3287, 0.2403]], "relaxed_in": "r²SCAN+rVV10", "starting_structure": "a calculated one from the Materials Project", "slab": {"atoms": 60, "thickness_A": 19.0, "surface_cell": {"a": 5.81, "b": 10.05, "gamma": 90.0}}}, "ground_state": {"method": "r²SCAN+rVV10", "program": "dft", "energy_above_hull_meV_per_atom": 0, "magnetic_order": "antiferromagnetic"}, "run_times": {"this_property": ["The learned potential PET-OMat, first guess at the structure, which DFT may not use (20 atoms): 8 s on 4 vCPUs (Intel Xeon).", "The learned potential PET-OMat, screening and relaxations of candidate slabs, 4 runs: from 84 s (at most 96 atoms, 1 face) to 5.0 min (at most 96 atoms, 13 faces) on 16 vCPUs, summing to 9.9 min.", "r²SCAN+rVV10 relaxation in a fixed cell, 6 runs (spin-polarised, cell with vacuum): from 18 s (40 atoms, 6 k-points, 4 steps) to 4.4 min (120 atoms, 4 k-points, 5 steps) on 16 vCPUs (AMD EPYC), summing to 11 min.", "r²SCAN+rVV10 single point, 12 runs (spin-polarised): from 10 s (20 atoms, 32 k-points) to 4.7 min (120 atoms, 9 k-points, cell with vacuum) on 16 vCPUs (AMD EPYC), summing to 14 min.", "r²SCAN+rVV10 single point with band energies, 3 runs (spin-polarised, cell with vacuum): from 64 s (60 atoms, 8 k-points, bands at 18 k-points) to 7.0 min (120 atoms, 9 k-points, bands at 14 k-points) on 16 vCPUs (AMD EPYC), summing to 11 min.", "r²SCAN+rVV10 single point with band energies (20 atoms, 18 k-points, bands at 1 k-point, spin-polarised): 16 s on 4 vCPUs (AMD EPYC).", "HSE06 single point with band energies (20 atoms, 18 k-points, bands at 7 k-points, spin-polarised): 35 s on 16 vCPUs (AMD EPYC).", "HSE06 single point, 2 runs (40 atoms, 6 k-points, spin-polarised, cell with vacuum): 31 min to 2.5 h each on 16 vCPUs (AMD EPYC).", "HSE06 single point, out of memory (80 atoms, 4 k-points, spin-polarised, cell with vacuum): 15 s on 16 vCPUs (AMD EPYC).", "Together these used 60 vCPU-hours.", "These runs were for 3 cuts of its faces together."]}}